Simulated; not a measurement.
{"formula": "RbVI3", "space_group": "P6_3cm", "property": "altermagnetism and spin splitting", "method": {"name": "r²SCAN+U+rVV10 (U = 1 eV on V)", "program": "dft", "known_error": "Its classing of a given order agreed with a second analysis for all 137 antiferromagnets in our tests, and r²SCAN overstated the largest splitting by 40% in the one metal that we set against photoemission (Yang et al., arXiv:2405.12575)."}, "notes": ["These values belong to the calculated collinear order, which may well not be the real one, and another order would have others.", "In the calculated order, spins are opposed in all of the V1–V1 pairs at 3.43 Å and in all of the V2–V2 pairs at 3.43 Å. An element's sites are numbered as they come in the structure. The real crystal's pattern can be another.", "The remaining notes are on the crystal's structure and ground state.", "In our tests on five chlorides and bromides, the gap in r²SCAN with a U was up to 1.5 eV too narrow.", "r²SCAN+U+rVV10 can choose the wrong magnetic order, or give one to a crystal that really has none."], "caution": "The crystal's structure or ground state is in some doubt; see the notes after the results.", "values": {"is_altermagnet": true, "largest_spin_moment_within_a_sphere_μB": 2.66, "wave_type": "g", "mean_splitting_in_the_top_1_eV_of_filled_states_eV": 0.002, "mean_splitting_in_the_bottom_1_eV_of_empty_states_eV": 0.005, "largest_splitting_in_those_filled_states_eV": 0.02, "is_clearly_below_other_sorts_of_order": false, "best_other_order_less_best_altermagnet_meV_per_magnetic_atom": 0.2}, "measured": ["Measured: ordered moment 1.44 μB (for V, at a low temperature, by neutron scattering)."], "structure": {"cell": {"a": 13.767, "c": 6.86}, "sites": [["Rb", "6c", 0.3374, 0, 0], ["V", "2a", 0, 0, 0.1623], ["V", "4b", "1/3", "2/3", 0.3033], ["I", "6c", 0.166, 0, 0.411], ["I", "12d", 0.1683, 0.4995, 0.5541]], "relaxed_in": "r²SCAN+U+rVV10 (U = 1 eV on V)", "starting_structure": "a measured one from the Crystallography Open Database"}, "ground_state": {"method": "r²SCAN+U+rVV10", "program": "dft", "energy_above_hull_meV_per_atom": 2, "magnetic_order": "antiferromagnetic"}, "notes_on_the_results": {"notes": ["It is an altermagnet, of g-wave type. No translation or inversion takes one spin's atoms to the other's, but a glide reflection does. So the two spins' bands are split, with a sign that changes across four surfaces through Γ. Of the orders that were searched, the best that isn't an altermagnet lies within 0.5 meV per V of it, which is too close to rank. The two oppose about the same shares of the near pairs of spins, so a list of orders by those shares may show them as one. An order that alternates from cell to cell is no altermagnet. For each of the 3 distinct ways to double the cell, the one that is most like this order was also run, with no atom moved from this order's own relaxed structure. The lowest of those, which alternates across the (100) planes, lies within 0.5 meV per V of it, which is too close to rank. The energy that is given for the best other order counts the lowest of the doubled cells too.", "The splittings leave out spin–orbit coupling, and are between each band and the same band of the other spin at its k-point. A mean splitting is over a mesh of 251 k-points that is skewed to keep off the planes where symmetry allows no splitting. The largest splitting found in the top 1 eV of the filled states is 0.020 eV, between −0.20 and −0.18 eV from the valence top, at a point near k = (0.31, 0.18, 0.34). Bands are paired in order of energy, which understates a splitting where they cross. Here k is in the reciprocal axes of the conventional cell.", "The remaining notes are on the crystal's structure and ground state.", "In its magnetic order, a distortion shifts atoms by up to 0.02 Å, which is averaged out in the structure that is given."]}, "run_times": {"this_property": ["r²SCAN+U+rVV10 single point with band energies (30 atoms, 96 k-points, bands at 125 k-points, spin-polarised): 5.9 min on 16 vCPUs (AMD EPYC).", "r²SCAN+U+rVV10 single point, 4 runs (spin-polarised): from 70 s (30 atoms, 72 k-points) to 7.2 min (60 atoms, 36 k-points) on 16 vCPUs, summing to 13 min.", "Together these used 5.1 vCPU-hours."]}}